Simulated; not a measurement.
{"formula": "Pb2InPuBr8", "space_group": "P2/m", "property": "band gap", "method": {"name": "HSE06, without phonons or spin–orbit coupling", "program": "dft", "known_error": "We have no test on such magnets, and in our tests on four magnetic dioxides of actinides HSE06 missed the measured gap by 0.3 eV on average."}, "notes": ["The least direct gap is taken within one spin.", "Spin–orbit coupling, which is left out, splits a partly filled f shell, and may change this gap markedly.", "Coordinates of k are in the reciprocal axes of the conventional cell.", "The remaining notes are on the crystal's structure and ground state.", "A partly filled 5f shell has several states in r²SCAN, and a calculation can end in one that is up to 0.1 eV per atom above the lowest, with another gap and another ranking of the magnetic orders.", "r²SCAN puts the filled 5f levels of plutonium too high and the empty ones too low, so the real gap may be much wider than r²SCAN's, as it was by 1.5 to 2 eV in our tests of three dioxides.", "r²SCAN+rVV10 can choose the wrong magnetic order, or give one to a crystal that really has none."], "caution": "The crystal's structure or ground state is in some doubt; see the notes after the results.", "values": {"band_gap_eV": 2.14, "gap_type": "indirect", "valence_top_at": "zone-boundary point k = (0, 0.5, 0)", "conduction_bottom_at": "zone-boundary point k = (0.5, 0.5, −0.5)", "least_direct_gap_eV": 2.19, "least_direct_gap_at": "zone-boundary point k = (0, 0.5, 0)", "band_gap_with_spin_orbit_eV": null}, "structure": {"cell": {"a": 6.844, "b": 9.074, "c": 7.063, "beta": 90.88}, "sites": [["Pb", "2i", 0, 0.247, 0], ["In", "1g", 0.5, 0, 0.5], ["Pu", "1h", 0.5, 0.5, 0.5], ["Br", "2m", 0.2436, 0, 0.8711], ["Br", "2n", 0.2655, 0.5, 0.841], ["Br", "4o", 0.2439, 0.275, 0.3593]], "relaxed_in": "r²SCAN+rVV10", "starting_structure": "a calculated one from the Alexandria database"}, "ground_state": {"method": "r²SCAN+rVV10", "program": "dft", "energy_above_hull_meV_per_atom": 69, "band_gap_eV": 0.81, "band_gap_with_spin_orbit_eV": 0.81, "magnetic_order": "ferromagnetic", "kind_of_order_is_decided_in_this_method": false}, "notes_on_the_results": {"notes": ["Both edges belong to the majority spin.", "HSE06 with spin–orbit coupling isn't set up here for magnets. The change that the coupling makes in r²SCAN+rVV10 would leave a gap of 2.14 eV, but what it does to this partly filled shell there needn't hold in HSE06.", "The remaining notes are on the crystal's structure and ground state.", "The ground state's moments on plutonium are the spins alone, without the orbital moments that spin–orbit coupling brings. The real moments on plutonium, and their order, may be quite different, or they may vanish.", "The magnetic order is undecided, since the lowest states are too close to rank with confidence.", "The gap depends on the order: in r²SCAN+rVV10 and on the same k-points, another state, with opposed spins and no net moment, has a gap that is 0.09 eV wider."]}, "run_times": {"this_property": ["HSE06 single point with band energies (12 atoms, 3×3×3 k-mesh, bands at 8 k-points, spin-polarised): 13 min on 16 vCPUs (Intel Xeon).", "HSE06 single point with band energies (12 atoms, 3×3×3 k-mesh, bands at 8 k-points, spin-polarised): 30 min on 32 vCPUs (Intel Xeon).", "PBEsol+U single point, 3 runs (12 atoms, 8 k-points, spin-polarised): 28 s to 1.7 min each on 4 vCPUs (Intel Xeon), summing to 2.8 min.", "PBEsol+U search for the lowest filling of the orbitals (12 atoms, 8 k-points, spin-polarised, light settings): 4.7 min on 4 vCPUs (Intel Xeon).", "Together these used 20 vCPU-hours."]}}